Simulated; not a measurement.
{"formula": "CuAlO2", "space_group": "R-3m", "property": "band gap's change with temperature", "method": {"name": "the non-adiabatic theory of Allen, Heine and Cardona, with r²SCAN's electrons and harmonic phonons from displaced atoms in a supercell, and a learned potential's thermal expansion", "program": "VASP 6.6.1, with our DFT code for the Born charges, the electronic permittivity and the expansion's effect on the gap; UPET 0.3.1 for the learned potentials; phonopy 4.13.0 to test the phonons; and our own scripts for the force constants, the longest polar waves, Fröhlich's estimate and the expansion", "known_error": "In our tests on tetrahedral group IV, III–V and II–VI semiconductors, 12 slopes near 300 K were typically 12% off measurement, mostly too gentle, and 15 zero-point shifts 40% off (most against the values in Miglio et al., arXiv:2011.12765), mostly too large in size, but other crystals may err far more: in LiH the method missed nearly all of the gap's measured fall from 0 to 300 K."}, "notes": ["Each shift, and each change of the cell, is from the static crystal, whose atoms are at rest. A band edge's shift is positive upward in energy. The edges' wave vectors are the ground state's, and a real or warm crystal may order its valleys otherwise. Excitons, spin–orbit coupling and the phonons' anharmonicity are left out.", "The thermal expansion is by the quasi-harmonic approximation to first order, in the learned potential PET-OMAD, on a structure that the potential relaxed and DFT didn't. Its strains are put on the cell that is given, and DFT gives their effect on the gap.", "Such potentials' expansions are typically 10 to 20% off measurement, and sometimes far more, and they often err on which axis expands more.", "The phonons were calculated in one supercell, of 128 atoms and with one wave vector for its electrons, and interpolated to a mesh of 30×30×30, with a correction for longer polar waves.", "A broadening of the levels by 20 meV leaves the polar phonons' part of the slope unsure by about 20%, and usually too steep.", "The real gap of some compounds of Cu widens with warming. If this is such a crystal, even the slope's sign may be wrong. After our tests, and with our DFT code, this method gave PbTe +0.03 meV/K in all and −0.08 at a fixed lattice, against a measured +0.3 to +0.5 (quoted in arXiv:1809.02643).", "Fröhlich's binding, αħω, is what the field of the polar phonons alone would give a carrier at its band edge, and is only for comparison. Its mass is the square of the mean of √m over directions and over the edge's bands, a polar phonon's energy from the edge.", "A band edge's k is in the reciprocal vectors of the cell that is given.", "The gap at 300 K is the ground state's gap plus the shift, so it has that gap's error.", "The remaining notes are on the crystal's structure and ground state.", "r²SCAN puts Cu's and Ag's filled d levels too high, so such a compound's gap is typically 0.8 to 1.5 eV too narrow, and can close."], "structure": {"cell": {"a": 2.845, "c": 16.943}, "sites": [["Cu", "3a", 0, 0, 0], ["Al", "3b", 0, 0, 0.5], ["O", "6c", 0, 0, 0.1098]], "relaxed_in": "r²SCAN", "starting_structure": "a calculated one from the Materials Project"}, "values": {"slope_at_300_K_meV_per_K": -0.36, "zero_point_shift_meV": -312, "shift_at_300_K_meV": -375, "change_from_0_to_300_K_meV": -63, "band_gap_at_300_K_in_r²SCAN_eV": 1.87, "by_vibrations_at_a_fixed_lattice": {"slope_at_300_K_meV_per_K": -0.34, "zero_point_shift_meV": -276, "shift_at_300_K_meV": -340}, "by_thermal_expansion": {"slope_at_300_K_meV_per_K": -0.03, "zero_point_shift_meV": -35, "shift_at_300_K_meV": -35}, "valence_edge_at_a_fixed_lattice": {"at": "a point near k = (0.2, 0.4, 1)", "slope_at_300_K_meV_per_K": 0.0, "zero_point_shift_meV": 134, "shift_at_300_K_meV": 132}, "conduction_edge_at_a_fixed_lattice": {"at": "Γ", "slope_at_300_K_meV_per_K": -0.34, "zero_point_shift_meV": -142, "shift_at_300_K_meV": -208}, "frohlich_coupling": {"hole": 2.0, "electron": 0.93}, "frohlich_binding_meV": {"hole": 172, "electron": 77}, "frohlich_mass_m_e": {"hole": 3.9, "electron": 0.82}, "mean_electronic_permittivity": 5.3, "mean_static_permittivity": 9.0, "mean_polar_phonon_meV": 84, "mean_phonon_meV": 53, "rms_displacement_along_one_axis_pm": {"O": {"0 K": 4.7, "300 K": 6.2}, "Al": {"0 K": 4.1, "300 K": 5.8}, "Cu": {"0 K": 4.5, "300 K": 8.8}}, "volume_change_in_a_learned_potential_percent": {"0 K": 0.93, "300 K": 1.25}, "axes_change_at_300_K_in_a_learned_potential_percent": {"a": 0.55, "c": 0.15}}, "measured": ["Measured: electronic permittivity 5.1 (single crystal, in the basal plane, fit to refractive-index dispersion from interference fringes).", "Measured: electronic permittivity 3.6 (single crystal, along c, refractive index from interference fringes).", "Measured: static permittivity 9.3 (single crystal, in the basal plane, infrared reflectance and fringe fit).", "Measured: static permittivity 5.5 (single crystal, along c, polarized infrared reflectance)."], "ground_state": {"method": "r²SCAN", "program": "our DFT code", "energy_above_hull_meV_per_atom": 0, "band_gap_eV": 2.24, "magnetic_order": "none"}, "notes_on_the_results": {"notes": ["A second learned potential, PET-MAD, gives its own expansion, likewise of a structure that it relaxed, which moves the gap by −42 meV at 0 K and −50 meV at 300 K, with a slope of −0.063 meV/K.", "Halving that mesh moves the shifts at 0 and 300 K by 8 and 9 meV, and the slope by 0.01 meV/K.", "In VASP's runs for the vibrations, the gap between the wave vectors of the ground state's edges is 2.26 eV before any shift."]}, "run_times": {"this_property": ["Our DFT code, r²SCAN single point, 8 runs (4 atoms): from 3 s (400 k-points) to 5 s (1,323 k-points) on 4 vCPUs (Intel Xeon), summing to 34 s.", "Our DFT code, r²SCAN DFPT permittivity and Born charges with their ground state (4 atoms, 400 k-points, 400-point k-mesh for the field's response in a reduced basis): 2.0 min on 4 vCPUs (Intel Xeon).", "The learned potential PET-OMAD, relaxation, and quasi-harmonic phonons in supercells (4-atom unit cell): 43 s on 4 vCPUs (Intel Xeon).", "Our DFT code, r²SCAN single point with band energies, 10 runs (4 atoms, 256 k-points): from 2 s (bands at 1 k-point) to 4 s (bands at 52 k-points) on 4 vCPUs, summing to 35 s.", "The learned potential PET-MAD, relaxation, and quasi-harmonic phonons in supercells (4-atom unit cell): 43 s on 4 vCPUs (Intel Xeon)."]}}